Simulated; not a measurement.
{"formula": "NbVCu", "space_group": "P2_1/m", "property": "orbital make-up of the electronic states", "method": {"name": "r²SCAN, with Löwdin's projections of the states", "program": "our DFT code", "known_error": "In our tests on 61 crystals, our DFT code and VASP agreed within 0.05 eV on a centre and 1 point on a share nine times in ten, but another choice of orbitals often changes a share by 10 to 60% of itself, and typically moves a centre by 0.1 eV, or by 0.3 for an early metal's d and 0.7 for a metal's p."}, "notes": ["Our DFT code projects the states on free atoms' orbitals, made orthogonal by Löwdin's method, and our own script averages over energy, so counts and shares are approximate.", "A shell's centre is the mean energy of the middle 80% of its filled states, over all its element's atoms, and its marks are the means around their 10% and 90% points. Its count includes its share of the bonds, so a formally empty shell has one too.", "Energies are from the Fermi level, and states are counted down to −12 eV, or −17 for Nb 4d and V 3d. A shell may have gaps between its marks, so its centre is a mean and needn't be a level. Weight in a distant band can pull a mark far out, and the centre too.", "Densities of states are of both spins, and are converged to about 5%, except beside narrow peaks and in dips. Those at the Fermi level are averaged over about 0.1 eV, so beside a steep edge they take in its tail.", "The rest of the states lies in shells that aren't named, such as most elements' outer s, or in no orbital, as between the atoms. Most metals' empty p shells aren't projected on, so their neighbours' counts and shares take in part of that weight."], "caution": "The crystal's structure or ground state is in some doubt; see the notes after the results.", "structure": {"cell": {"a": 2.611, "b": 4.366, "c": 7.581, "beta": 92.72}, "sites": [["Nb", "2e", 0.0063, 0.25, 0.2302], ["V", "2e", 0.6632, 0.25, 0.57], ["Cu", "2e", 0.4556, 0.25, 0.9078]], "relaxed_in": "r²SCAN", "starting_structure": "a calculated one from the Alexandria database"}, "values": {"filled_shells": {"Nb 4d": {"electrons_per_atom": 4.5, "centre_eV": -2.23, "lower_mark_eV": -4.6, "upper_mark_eV": -0.5}, "V 3d": {"electrons_per_atom": 3.9, "centre_eV": -1.45, "lower_mark_eV": -3.1, "upper_mark_eV": -0.4}, "Cu 3d": {"electrons_per_atom": 9.6, "centre_eV": -3.52, "lower_mark_eV": -4.5, "upper_mark_eV": -2.3}}, "states_at_the_fermi_level_per_eV_per_atom": 0.79, "mean_states_per_eV_per_atom_in_ranges_from_the_fermi_level": {"−1.5 to 0 eV": 1.04, "−0.3 to 0 eV": 0.82, "0 to 0.3 eV": 0.8, "0 to 1.5 eV": 0.7}, "shares_at_the_fermi_level_percent": {"V 3d": 41, "Nb 4d": 38, "Cu 3d": 7, "the rest": 14}, "states_at_the_fermi_level_per_eV_per_atom_of_its_element": {"Nb 4d": 0.89, "V 3d": 0.98, "Cu 3d": 0.16}}, "ground_state": {"method": "r²SCAN", "program": "our DFT code", "energy_above_hull_meV_per_atom": 75, "magnetic_order": "antiferromagnetic"}, "notes_on_the_results": {"notes": ["Within 1.5 eV of the Fermi level the density of states, per eV and atom and averaged over about 0.1 eV, is highest (1.29) at the lower end of that range. Within 1.5 eV of the Fermi level it is lowest (0.52) at +0.90 eV.", "The remaining notes are on the crystal's structure and ground state.", "DFT often gives a metal weak moments that the real one lacks, so this one's may not be real.", "In its magnetic order, a distortion strains the crystal by up to 0.4% and shifts atoms by up to 0.01 Å, which is averaged out in the structure that is given."]}, "run_times": {"this_property": ["Our DFT code, r²SCAN single point with density of states (12 atoms, 320 k-points, 2,025-point k-mesh for the density of states, spin-polarised): 3.6 min on 16 vCPUs (AMD EPYC)."]}}